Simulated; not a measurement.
{"formula": "In3GaAs4", "space_group": "P-43m", "property": "dielectric response", "method": {"name": "r²SCAN perturbation theory for the field, and r²SCAN+rVV10 finite displacements for the vibrations, at 0 K", "program": "dft", "known_error": "In our tests against measurements, in r²SCAN, electronic permittivities were typically 5% off (81 crystals)."}, "caution": "Some of these results are doubtful; see the notes after them.", "structure": {"cell": {"a": 5.973}, "sites": [["In", "3c", 0, 0.5, 0.5], ["Ga", "1a", 0, 0, 0], ["As", "4e", 0.2395, 0.2395, 0.2395]], "relaxed_in": "r²SCAN+rVV10", "starting_structure": "an ordered model of a disordered alloy, made by putting other elements into a structure from the Materials Project or the Crystallography Open Database and relaxing it with the learned potential PET-OMat"}, "values": {"static_permittivity": null, "electronic_permittivity": null, "ionic_permittivity": null, "refractive_index": null, "principal_refractive_indices": null, "birefringence": null, "reflectance_below_the_gap": null, "electronic_polarisability_Å3_per_formula_unit": null, "static_permittivity_tensor": null, "electronic_permittivity_tensor": null, "born_charges_e": null, "infrared_active_frequencies_cm-1": null, "permittivity_that_each_adds": null, "other_optical_frequencies_cm-1": null, "highest_polar_longitudinal_frequency_cm-1": null}, "ground_state": {"method": "r²SCAN+rVV10", "program": "dft", "energy_above_hull_meV_per_atom": 15, "magnetic_order": "none"}, "notes_on_the_results": {"notes": ["The numbers that follow are only as calculated, and are too unsure to count as results. In r²SCAN+rVV10 the least direct gap is only 0.26 eV, which is too small for us to rely on the response to a field.", "Electronic permittivity ε∞, with the ions held: 13.08. Well below the gap and above the vibrations, the mean gives a refractive index of 3.617. The least direct gap is only 0.26 eV in r²SCAN, whose gaps are usually too narrow, so the electronic permittivity and the figures that follow from it may be too large. In our tests r²SCAN's ε∞ was 7% above measurement in GaAs, but 29% in Cu₂O, whose band edge has d states.", "Born charges in e, as means over directions: In +2.54 (principal values +2.27, +2.67 and +2.67), Ga +2.37, As −2.50.", "Static permittivity, with the ions free and the cell held: 15.8. Of the 2.71 that the ions add to the mean permittivity, 1.60 comes from the vibration at 234 cm⁻¹ (kinetic energy 50% As and 45% Ga) and 0.89 from that at 216 cm⁻¹ (68% As and 31% In). The lowest vibration that adds 0.1 or more is at 185 cm⁻¹ (74% In and 19% Ga), and adds 0.16. The polar vibrations' mean frequency, weighted by what each adds and taken over inverse squares, is 224 cm⁻¹. That leaves out those under 185 cm⁻¹, which together add only 0.06.", "Optical vibrations at Γ, without the longitudinal shift, in cm⁻¹: 52 (×3), 62* (×3), 185* (×3), 201, 206 (×2), 216* (×3), 223 (×3), 234* (×3). Those marked * are infrared-active. The lowest optical vibration's kinetic energy is 69% In and 31% As, and the highest one's 50% As and 45% Ga. With the field that a long polar wave brings, the highest frequency in any direction is 251 cm⁻¹, and that vibration's kinetic energy is 53% As, 31% Ga and 16% In.", "The remaining notes are on the crystal's structure and ground state.", "In r²SCAN+rVV10, a gap as narrow as this crystal's is often half the real one, or less."]}, "run_times": {"this_property": ["r²SCAN+rVV10 finite-difference Γ-point phonons with their ground state (8 atoms, 256 k-points): 47 s on 16 vCPUs (AMD EPYC).", "r²SCAN DFPT permittivity and Born charges with their ground state (8 atoms, 256 k-points, 256-point k-mesh for the density and further k-points of its own for the field's response): 31 s on 16 vCPUs (AMD EPYC).", "Together these used 21 vCPU-minutes."]}}